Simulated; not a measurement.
{"formula": "Sr6Mg5In", "space_group": "Cmmm", "property": "plasma frequency and Fermi velocity", "method": {"name": "r²SCAN", "program": "The DFT code and BoltzTraP2 26.3.1", "known_error": "In our tests on 28 metals, its plasma frequencies missed the measured ones by 13% in the median and were mostly too high, most of all in the magnets Fe and FeSn, at 1.7 and 2.6 times the measured."}, "notes": ["BoltzTraP2 interpolated the bands from 4048 irreducible k-points. The sums over the Fermi surface are at 300 K, without spin–orbit coupling. The plasma frequency is Drude's, unscreened. All electrons are taken to have one mean free path λ, which isn't calculated. Correlations that make electrons heavier are left out."], "values": {"plasma_frequency_eV": 3.29, "rms_fermi_velocity_1e5_m_per_s": 4.31, "resistivity_times_mean_free_path_1e-16_ohm_m2": 21.5, "lowest_plasma_frequency_eV": 3.23, "highest_plasma_frequency_eV": 3.37, "resistivity_times_mean_free_path_along_best_axis_1e-16_ohm_m2": 21.2, "resistivity_times_mean_free_path_along_worst_axis_1e-16_ohm_m2": 21.7}, "structure": {"cell": {"a": 5.857, "b": 17.596, "c": 8.417}, "sites": [["Sr", "4k", 0, 0, 0.2579], ["Sr", "8n", 0, 0.337, 0.253], ["Mg", "2b", 0.5, 0, 0], ["Mg", "4i", 0, 0.1676, 0], ["Mg", "4j", 0, 0.1714, 0.5], ["In", "2c", 0.5, 0, 0.5]], "relaxed_in": "r²SCAN", "starting_structure": "a calculated one from the Alexandria database"}, "ground_state": {"method": "r²SCAN", "program": "dft", "energy_above_hull_meV_per_atom": 47, "magnetic_order": "none"}, "notes_on_the_results": {"notes": ["The plasma frequency is 3.37 eV along b, 3.28 along c and 3.23 along a, with a root mean square of 3.29. On their own k-mesh, these sums have 0.81 states per eV and atom at the Fermi level.", "The resistivity times λ is 21.2 × 10⁻¹⁶ Ω m² along c, 21.5 along b and 21.7 along a, with a harmonic mean of 21.5."]}, "run_times": {"this_property": ["r²SCAN single point with band energies, 12 runs (12 atoms, 120 k-points): from 11 s (bands at 40 k-points) to 86 s (bands at 2,024 k-points) on 16 vCPUs, summing to 7.9 min.", "BoltzTraP2, band interpolation and Boltzmann transport, 5 runs (12 atoms): from 4 s (11 bands, 40 irreducible k-points) to 19 s (12 bands, 1,530 irreducible k-points) on 4 vCPUs (AMD EPYC), summing to 42 s.", "BoltzTraP2, band interpolation and Boltzmann transport (12 atoms, 12 bands, 4,048 irreducible k-points): 58 s on 32 vCPUs (AMD EPYC).", "Together these used 2.7 vCPU-hours."]}}